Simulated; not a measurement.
{"formula": "BaS", "space_group": "Fm-3m", "property": "point defect", "of": {"defect": "interstitial S"}, "method": {"name": "HSE06 supercell at one k-point, with the atoms held where r²SCAN+rVV10 left them after a search in PBEsol, and corrected for its size", "program": "VASP 6.6.1, with our DFT code for the band gap and the permittivities, and pydefect 0.10.1 for the correction"}, "notes": ["Charges from +2 to −2 were calculated, in a supercell of 54 atoms whose images lie 13.6 Å apart. There, at one mean-value k-point, away from Γ, VASP relaxed 13 defect structures with PBEsol, and then, with r²SCAN+rVV10, the best at each charge that the defect held. A relaxation stops, often at its first step in the second functional, once it is predicted to gain under 4 meV more in the first or 8 meV in the second, and that gain is counted. One that runs out of steps may have up to 50 meV left. The size correction (after Kumagai and Oba) uses a static permittivity of 12.7.", "VASP then ran HSE06 on six of the defect's structures and on the perfect cell, with the atoms held. Those are the states that were stable in r²SCAN or might become so, and the hybrid hasn't tested any other charge. The valence-band top is the perfect cell's highest level, moved by r²SCAN's step from its k-point to the true top, and the gap of 3.1 eV is HSE06's by our DFT code.", "Only the nearest neighbours are listed, so longer bonds may be left out.", "The remaining notes are on the crystal's structure and ground state.", "The gap in r²SCAN+rVV10 is typically 20 to 30% too narrow, by our tests."], "caution": "Some of these results are doubtful; see the notes after them.", "values": {"host_band_gap_eV": 3.12, "stable_charges": [2, 0, -2], "transition_levels": [{"charges": "+2/0", "above_valence_band_eV": 0.52, "below_conduction_band_eV": 2.59}, {"charges": "0/-2", "above_valence_band_eV": 2.86, "below_conduction_band_eV": 0.26}]}, "structure": {"cell": {"a": 6.392}, "sites": [["Ba", "4a", 0, 0, 0], ["S", "4b", 0.5, 0.5, 0.5]], "relaxed_in": "r²SCAN+rVV10", "starting_structure": "a measured one from the Crystallography Open Database"}, "ground_state": {"method": "r²SCAN+rVV10", "program": "our DFT code", "energy_above_hull_meV_per_atom": 0, "magnetic_order": "none"}, "notes_on_the_results": {"notes": ["As the Fermi level rises through the gap, the defect's charge goes from +2 to 0, then −2. (+2/0) lies 0.52 eV above the valence-band top and 2.59 eV below the conduction-band bottom. It takes more than one electron at once (negative U), and there the charge +1 lies 0.17 eV higher. (0/−2) lies 2.86 eV above the valence-band top and 0.26 eV below the conduction-band bottom. It takes more than one electron at once (negative U), and there the charge −1 lies 0.37 eV higher.", "Counting from the valence-band top, the study from r²SCAN+rVV10's energies, in the same gap, has (+2/0) at 0.51 eV; (0/−2) at 2.79 eV.", "At a charge of −2, it has 4 Ba at 2.82 Å and 4 S at 3.15 to 3.19 Å. At a charge of 0, it has 1 S at 2.10 Å. At a charge of +2, it has 2 S at 2.12 Å.", "That near the conduction-band bottom, and at so high a charge, (0/−2) may not lie in the gap at all, given the error of the correction for the cell's size.", "HSE06 often makes so wide a gap too narrow, by a few tenths of an eV or, in the widest, by over 2 eV, so levels may lie further from one edge or both than is given, and one just inside the true gap may be missed."], "on_the_method": {"known_error": "This sort of defect wasn't checked systematically, but donors' levels deeper than 0.1 eV were 0.3 eV from measured ones on average, and anion vacancies' 0.5 eV."}}, "run_times": {"this_property": ["Our DFT code, r²SCAN single point, 2 runs (2 atoms): 4 s (5×5×5 k-mesh) and 4 s (8×8×8 k-mesh) on 4 vCPUs (AMD EPYC).", "Our DFT code, r²SCAN single point with band energies, 3 runs (2 atoms, 5×5×5 k-mesh): from 3 s (bands at 6 k-points) to 5 s (bands at 47 k-points) on 4 vCPUs (AMD EPYC), summing to 12 s.", "Our DFT code, HSE06 single point with band energies (2 atoms, 5×5×5 k-mesh, bands at 2 k-points): 10 s on 16 vCPUs (Intel Xeon).", "Our DFT code, r²SCAN single point with band energies (2 atoms, 7×7×7 k-mesh, bands at 4 k-points): 4 s on 4 vCPUs (Intel Xeon).", "Our DFT code, r²SCAN DFPT Γ-point phonons, permittivity and Born charges with their ground state (2 atoms, 6×6×6 k-mesh, further k-points of its own for the field's response): 11 s on 4 vCPUs (Intel Xeon).", "pydefect, finite-size charge corrections, 25 runs: 1 to 3 s each on 4 vCPUs, summing to 50 s.", "Its runs, timed or not, include those on the perfect crystal, and the semilocal search for the defect's structures."]}}